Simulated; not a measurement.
{"formula": "C7H12AgNO3S", "space_group": "C2", "property": "electric field gradients and quadrupole couplings", "method": {"name": "r²SCAN+rVV10", "program": "dft", "known_error": "In our tests on 74 crystals, 83 quadrupole couplings of various elements lay typically 10% from the measured ones, and within 25% four times in five, though small ones can be far off."}, "notes": ["The gradients are for atoms at rest. Vzz is the tensor's principal value of largest size. A coupling is the size of eQVzz/h, for the isotope's tabulated quadrupole moment Q (Stone, IAEA, INDC(NDS)-0833, 2021). A site's number counts its element's sites in the structure's order.", "Our tests had no ²H, and no ¹⁴N in a molecule. Where water or a CH₃, NH₃ or NH₄ group turns, a measured coupling is an average, and can be far smaller.", "The remaining notes are on the crystal's structure and ground state.", "r²SCAN+rVV10 puts Cu's and Ag's filled d levels too high, so such a compound's gap is typically 0.6 to 1.1 eV too narrow, and can close."], "caution": "Some of these results are doubtful; see the notes after them.", "structure": {"cell": {"a": 15.913, "b": 4.738, "c": 14.056, "beta": 110.78}, "sites": [["Ag", "4c", 0.0384, -0.012, 0.4252], ["C", "4c", 0.016, 0.5915, 0.7874], ["C", "4c", 0.1635, 0.5748, 0.3374], ["C", "4c", 0.1618, 0.8829, 0.0045], ["C", "4c", 0.1899, 0.88, 0.3296], ["C", "4c", 0.1516, 0.2214, 0.6425], ["C", "4c", 0.1966, 1.0017, 0.1107], ["C", "4c", 0.2691, 0.9013, 0.2915], ["O", "4c", 0.1147, 0.0555, 0.6848], ["O", "4c", 0.1306, 0.2613, 0.5481], ["O", "4c", 0.1854, 0.254, 0.127], ["N", "4c", 0.2408, 0.8219, 0.1852], ["H", "4c", 0.0026, 0.7982, 0.8127], ["H", "4c", 0.0026, 0.4258, 0.834], ["H", "4c", 0.1039, 1.0066, 0.9592], ["H", "4c", 0.0859, 0.5828, 0.7924], ["H", "4c", 0.1336, 0.9962, 0.2759], ["H", "4c", 0.1642, 0.4508, 0.272], ["H", "4c", 0.1441, 0.6604, 0.0042], ["H", "4c", 0.2076, 0.982, 0.4038], ["H", "4c", 0.2092, 0.4767, 0.4067], ["H", "4c", 0.2132, 0.9027, -0.0301], ["H", "4c", 0.2073, 0.6202, 0.7012], ["H", "4c", 0.2413, 0.6131, 0.1687], ["S", "4c", 0.0524, 0.5354, 0.3443]], "relaxed_in": "r²SCAN+rVV10", "starting_structure": "a measured one from the Crystallography Open Database"}, "values": {"sites": {"Ag": {"Vzz_1e21_V_per_m2": 12.9, "asymmetry": 0.73}, "C1": {"Vzz_1e21_V_per_m2": 2.55, "asymmetry": 0.08}, "C2": {"Vzz_1e21_V_per_m2": 2.78, "asymmetry": 0.27}, "C3": {"Vzz_1e21_V_per_m2": 0.83, "asymmetry": 0.34}, "C4": {"Vzz_1e21_V_per_m2": -0.88, "asymmetry": 0.7}, "C5": {"Vzz_1e21_V_per_m2": 3.65, "asymmetry": 0.24}, "C6": {"Vzz_1e21_V_per_m2": 3.72, "asymmetry": 0.41}, "C7": {"Vzz_1e21_V_per_m2": 2.69, "asymmetry": 0.5}, "O1": {"Vzz_1e21_V_per_m2": -12.2, "asymmetry": 0.47, "isotope": "17O", "quadrupole_coupling_size_MHz": 7.52, "highest_NQR_line_MHz": 2.17}, "O2": {"Vzz_1e21_V_per_m2": -10.5, "asymmetry": 0.9, "isotope": "17O", "quadrupole_coupling_size_MHz": 6.51, "highest_NQR_line_MHz": 1.75}, "O3": {"Vzz_1e21_V_per_m2": -14.6, "asymmetry": 0.37, "isotope": "17O", "quadrupole_coupling_size_MHz": 9.02, "highest_NQR_line_MHz": 2.64}, "N": {"Vzz_1e21_V_per_m2": -7.08, "asymmetry": 0.35, "Vzz_axis": "at 85° to the line to its nearest atom, an H", "isotope": "14N", "quadrupole_coupling_size_MHz": 3.5, "highest_NQR_line_MHz": 2.94}, "H1": {"Vzz_1e21_V_per_m2": 2.85, "asymmetry": 0.04, "isotope": "2H", "quadrupole_coupling_size_MHz": 0.197, "highest_NQR_line_MHz": 0.15}, "H2": {"Vzz_1e21_V_per_m2": 2.8, "asymmetry": 0.04, "isotope": "2H", "quadrupole_coupling_size_MHz": 0.194, "highest_NQR_line_MHz": 0.147}, "H3": {"Vzz_1e21_V_per_m2": 2.87, "asymmetry": 0.03, "isotope": "2H", "quadrupole_coupling_size_MHz": 0.199, "highest_NQR_line_MHz": 0.151}, "H4": {"Vzz_1e21_V_per_m2": 2.8, "asymmetry": 0.05, "isotope": "2H", "quadrupole_coupling_size_MHz": 0.194, "highest_NQR_line_MHz": 0.148}, "H5": {"Vzz_1e21_V_per_m2": 2.74, "asymmetry": 0.03, "isotope": "2H", "quadrupole_coupling_size_MHz": 0.189, "highest_NQR_line_MHz": 0.143}, "H6": {"Vzz_1e21_V_per_m2": 2.58, "asymmetry": 0.05, "isotope": "2H", "quadrupole_coupling_size_MHz": 0.178, "highest_NQR_line_MHz": 0.136}, "H7": {"Vzz_1e21_V_per_m2": 2.73, "asymmetry": 0.03, "isotope": "2H", "quadrupole_coupling_size_MHz": 0.188, "highest_NQR_line_MHz": 0.143}, "H8": {"Vzz_1e21_V_per_m2": 2.74, "asymmetry": 0.04, "isotope": "2H", "quadrupole_coupling_size_MHz": 0.189, "highest_NQR_line_MHz": 0.144}, "H9": {"Vzz_1e21_V_per_m2": 2.73, "asymmetry": 0.03, "isotope": "2H", "quadrupole_coupling_size_MHz": 0.189, "highest_NQR_line_MHz": 0.143}, "H10": {"Vzz_1e21_V_per_m2": 2.75, "asymmetry": 0.02, "isotope": "2H", "quadrupole_coupling_size_MHz": 0.19, "highest_NQR_line_MHz": 0.143}, "H11": {"Vzz_1e21_V_per_m2": 2.57, "asymmetry": 0.05, "isotope": "2H", "quadrupole_coupling_size_MHz": 0.178, "highest_NQR_line_MHz": 0.136}, "H12": {"Vzz_1e21_V_per_m2": 3.21, "asymmetry": 0.2, "isotope": "2H", "quadrupole_coupling_size_MHz": 0.222, "highest_NQR_line_MHz": 0.178}, "S": {"Vzz_1e21_V_per_m2": -19.9, "asymmetry": 0.75, "isotope": "33S", "quadrupole_coupling_size_MHz": 33.4, "highest_NQR_line_MHz": 18.2}}}, "ground_state": {"method": "r²SCAN+rVV10", "program": "dft", "energy_above_hull_meV_per_atom": 154, "magnetic_order": "none"}, "notes_on_the_results": {"notes": ["By Löwdin's projections, N's p orbital along the axis of Vzz holds 1.60 electrons, and the two across it 1.24 each on average. These counts move charge from anions to cations, so they compare only between sites with like neighbours, and to about 0.03 electron. In our tests such counts followed large changes of a gradient, but not always those of about 10%.", "Where the asymmetry is near 1, Vzz's sign and axis say little.", "The remaining notes are on the crystal's structure and ground state.", "The crystal's relaxation moved far from the starting structure.", "Its volume ends 6% smaller and its cell's c ends 9% shorter than in the measured structure from which it began. The calculation leaves out thermal and zero-point expansion."]}, "run_times": {"this_property": ["r²SCAN+rVV10 single point with electric field gradients (50 atoms, 108 k-points): 33 s on 16 vCPUs (AMD EPYC).", "r²SCAN+rVV10 single point (50 atoms, 108 k-points): 48 s on 16 vCPUs (AMD EPYC).", "Together these used 22 vCPU-minutes."]}}